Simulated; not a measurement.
{"formula": "Sr6Rh2Pd", "space_group": "P-31m", "property": "Bader charges", "method": {"name": "r²SCAN, with Bader's analysis of the density", "program": "our DFT code", "known_error": "In our tests on over 100 crystals, our DFT code's and VASP's mean charges of an element differed by 0.01 e in the median, and by about 0.3 e at most, in perchlorates, where our DFT code's match a calculation with all the electrons."}, "notes": ["A Bader charge is not an oxidation state: in a salt it's usually smaller, and in an alloy it also counts how the atoms share the space.", "Our own script averages the atoms' charges, and gives any maximum of the density on a bond between two like atoms of a non-metal or metalloid to those atoms.", "Electrons between the atoms, as in an electride, count as an atom's unless the density has a maximum there."], "structure": {"cell": {"a": 7.366, "c": 7.027}, "sites": [["Sr", "6k", 0.3392, 0, 0.2374], ["Rh", "2c", "1/3", "2/3", 0], ["Pd", "1b", 0, 0, 0.5]], "relaxed_in": "r²SCAN", "starting_structure": "a calculated one from the Alexandria database"}, "values": {"mean_charges_e": {"Sr": 1.13, "Rh": -2.3, "Pd": -2.2}, "mean_basin_volumes_Å3": {"Sr": 27.6, "Rh": 52.3, "Pd": 59.9}}, "ground_state": {"method": "r²SCAN", "program": "our DFT code", "energy_above_hull_meV_per_atom": 56, "magnetic_order": "none"}, "run_times": {"this_property": ["Our DFT code, r²SCAN single point with Bader charges (9 atoms, 7×7×7 k-mesh): 29 s on 4 vCPUs (AMD EPYC)."]}}